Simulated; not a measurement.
{"formula": "Ca2Ni2Zn15", "space_group": "R-3m", "property": "optical response and colour of a metal", "method": {"name": "r²SCAN", "program": "dft", "known_error": "In our tests on 21 metals, its reflectance near 633 nm missed the measured one by 4 percentage points in the median, but by 19 to 28 in copper, TiN and AuAl₂, and in an earlier test by 38 in VN."}, "notes": ["The spectrum is that of independent particles, without local fields or spin–orbit coupling. The free electrons' damping isn't calculated, but taken as 0.1 eV. The transitions between bands are smeared by 0.1 eV, and their lifetimes, which would smooth peaks and dips, are left out.", "A reflectance is a flat surface's at normal incidence, and the colour is that of its mirror reflection in daylight. They and ε are means over polarisations. The film is free-standing and has that mean ε, and the sunlight is AM1.5G. The sphere is far smaller than the wavelength, and a value for a range is a mean over photon energy.", "The lowest plasmon is taken as the first energy at which ε₁ rises through zero with an ε₂ under 2, or under 5 if that zero is sharp. The strongest peak of energy loss can lie far higher. Over 8 eV ε₁ often grazes zero, so the plasmon can be many eV wide, and another zero could have counted. Its energy hasn't been tested against measurement."], "values": {"unscreened_plasma_energy_of_free_electrons_eV": 4.09, "least_unscreened_plasma_energy_over_polarisations_eV": 3.78, "polarisation_of_plasmon_and_onset": "along c", "lowest_plasmon_eV": 11.97, "interband_onset_eV": null, "reflectance_percent": {"450 nm": 66, "550 nm": 66, "633 nm": 67, "650 nm": 68}, "permittivity_at_633_nm": {"ε1": -12, "ε2": 22}, "interband_ε2": {"0.5 eV": 166, "0.75 eV": 83, "1 eV": 54, "1.25 eV": 36, "1.5 eV": 26, "2 eV": 21, "3 eV": 11, "5 eV": 5.5}, "plasmonic_quality_−ε1/ε2_at_633_nm": 0.57, "colour_CIELAB": {"L*": 85, "a*": 1, "b*": 1, "C*": 1}, "sunlight_absorbed_by_an_opaque_piece_percent": 28, "daylight_through_a_10_nm_film_percent": 21, "width_of_hyperbolic_range_eV": 0.0, "absorption_of_a_small_sphere_in_water_um2_per_um3": {"400 to 700 nm": 15, "700 to 1350 nm": 3.4}, "mean_interband_ε2_from_800_to_2500_nm": 64}, "structure": {"cell": {"a": 8.843, "c": 12.857}, "sites": [["Ca", "6c", 0, 0, 0.3363], ["Ni", "6c", 0, 0, 0.098], ["Zn", "9d", 0.5, 0, 0.5], ["Zn", "18f", 0.2839, 0, 0], ["Zn", "18h", 0.1651, 0.8349, 0.1807]], "relaxed_in": "r²SCAN", "starting_structure": "a calculated one from the Alexandria database"}, "ground_state": {"method": "r²SCAN", "program": "dft", "energy_above_hull_meV_per_atom": 62, "magnetic_order": "none"}, "notes_on_the_results": {"notes": ["The free electrons' plasma energy is 4.09 eV (3.8 across c and 4.7 along c). The plasmon is given for light polarised along c, where the crystal conducts best. With the transitions between bands, the lowest plasmon lies at 11.97 eV, where that polarisation's ε₁ rises through zero and ε₂, with the free electrons' part, is 0.74.", "For light polarised along c, the ε₂ of the transitions between bands is already over 1 at 0.3 eV, the lowest energy that is looked at, so no onset is given. A clear window, in which it stays under 1 just above the plasmon, is looked for only where the plasmon lies under 5 eV.", "At 633 nm, depending on the polarisation, it reflects 69% across c and 65% along c, a contrast of 3 points by the unrounded values.", "The absorption of a small sphere of it in water has no strong, clear peak between 0.5 and 5 eV, but rises to 95 μm² per μm³ by 5 eV. The sphere's plasmon needs ε₁ near −3.5 and a small ε₂."]}, "run_times": {"this_property": ["r²SCAN single point with independent-particle optics (19 atoms, 200 k-points, 229 bands, k·p interpolation between the k-points): 3.7 min on 4 vCPUs (Intel Xeon)."]}}